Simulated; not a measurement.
{"step": "CO2* → CO* + O*", "face": "Rh(211)", "about": "Part of a network of reactions for the thermal atomic layer deposition of Rh on itself. The slab was cut from the crystal at rev-vdW-DF2's lattice (a = 3.811 Å), and is 8.4 Å thick, with its lowest 50% of atoms held. It has (111) terraces three atoms wide, between (100) steps. In rev-vdW-DF2's tests of this slab with Cl, CO and an adatom, a finer k-mesh than the energies' moved an energy of adsorption by up to 0.02 eV (1.3%), a wider cell (where the site was the same) by 0.006 eV (0.4%), and more held layers by 0.03 eV (1.7%), where the percentages are of those energies' mean size. The clean slab has no moment in rev-vdW-DF2, but r²SCAN+rVV10 has a magnetic state that is 2 meV an atom lower, which isn't used.", "method": "Plane-wave PAW DFT in our DFT code. rev-vdW-DF2 made the structures and vibrations, from starts that learned potentials proposed, and r²SCAN+rVV10, optB88-vdW and RPBE are single points on those structures. optB88-vdW is close kin to rev-vdW-DF2, so their agreement shows little, and RPBE has no dispersion, so it binds large fragments too weakly. A star marks what is adsorbed. Each fragment is alone in its cell on a clean face, where a film that grows is crowded and rough. Energies are electronic, with no zero-point energy unless they say so. The slab is Rh72, with its lowest 36 atoms held, in a cell of 1.07 nm² by 25 Å, with a dipole correction. Its k-mesh is 2×2 shifted for structures and 3×3 for energies, which are extrapolated from a Gaussian smearing of 0.2 eV. Each energy had a search for lower electronic states. rev-vdW-DF2's also tested for a magnet, and the other methods have spin only where it found one. Wavenumbers are with the slab held still, so by the reduced mass the stretch of a bond to one of its atoms is too low, by up to about half where that atom is much the lighter. Reactants and products are each at their lowest found, and apart, from runs that aren't among those timed here. Free molecules and solids were relaxed in rev-vdW-DF2 too, in cells and meshes of their own, and each method has one cutoff for them and the slab. Atoms count as bonded within 1.22 times the sum of their covalent radii plus 0.1 Å, and hollows of different stacking aren't told apart.", "search": "The learned potential PET-MAD began 18 scans and 40 guesses with the bonds half made, and refined the lowest, which it also tried at 24 other places. Another learned potential climbed from 32 copies of the lowest tops. DFT tried 3 of the lowest paths, and a lower one may exist. Moves between sites and conformers are taken to be faster than the step. One calculator jumped between all these structures, which is the likely cause of any warning on its trajectory's energy.", "known_errors": ["Against 15 barriers of small molecules on Ru, Rh, Ir and NiAl, derived from measurements (three are those of functionals that match molecular beams, one of them RPBE), the mean absolute error was 0.41 eV (46% of the mean size) in rev-vdW-DF2, 0.50 (55%) in r²SCAN+rVV10, 0.35 (39%) in optB88-vdW and 0.16 (18%) in RPBE. On average rev-vdW-DF2 put the 7 from the gas 0.56 eV (77%) too low, the 5 splittings on the surface 0.29 eV (31%) too low and the 3 recombinations 0.28 eV (22%) too high. In rev-vdW-DF2, 29 differences between them of over 0.2 eV (0.87 on average) were 58% off, and 86% had the right sign. So rev-vdW-DF2 missed our pass mark (0.2 eV and 25%, with differences under 50% off and 85% right in sign). RPBE met it. Trends between faces are barely tested. No measured case had a halogen, a precursor or a large ligand, or was on Mo or a silicide.", "A random 162 steps were searched again on PET-MAD alone, about three times as hard and from another seed. In rev-vdW-DF2 its top was over 0.1 eV lower (about 14% of a typical barrier) in 24, and that much higher in 11. Only 10 of the lower ones were converged saddles that lead to the products, and those were at most 0.5 eV lower.", "As a test of the program alone, VASP made r²SCAN+rVV10 single points on the same structures for 1099 steps of smaller fragments without spin. Its barriers differed from our DFT code's by a mean 0.004 eV (0.6% of their mean size), and by at most 0.03."], "outcome": "The top is a saddle that was converged on DFT's forces, with a negative curvature along its mode. DFT relaxations from its two sides gave the structures before and after it. Those could stop at 0.05 eV/Å, so either may be a shelf and no true minimum.", "top_above_the_reactants_eV": {"rev-vdW-DF2": 0.61, "r²SCAN+rVV10": 0.68, "optB88-vdW": 0.59, "RPBE": 0.57, "range": "0.11 eV, 18% of their mean size (0.09 eV without RPBE)"}, "top_above_the_free_molecule_eV": {"rev-vdW-DF2": -0.08, "r²SCAN+rVV10": -0.37, "optB88-vdW": -0.02, "RPBE": 0.94, "range": "1.31 eV, 372% of their mean size (0.35 eV without RPBE)", "signs": "differ, but only by RPBE's"}, "reaction_energy_eV": {"rev-vdW-DF2": -0.62, "r²SCAN+rVV10": -0.47, "optB88-vdW": -0.7, "RPBE": -1.05, "range": "0.58 eV, 82% of their mean size (0.23 eV without RPBE)", "signs": "agree"}, "rates": {"about": "By transition-state theory, at kT/h over the highest in free energy of the top and the two sides, with no tunnelling, diffusion or count of equivalent paths. Where two fragments meet, a constant is per site, and is to be multiplied by both coverages. The adsorbate's atoms vibrate harmonically on a rigid slab, with imaginary modes and those under 50 cm⁻¹ raised to that, which understates the entropy of what is loosely bound.", "°C": [200, 300, 400], "forward": {"rev-vdW-DF2_zero_point_change_to_the_top_eV": -0.05, "rev-vdW-DF2_prefactor_over_the_top_at_300_°C_per_s": "9.1e+12", "log10_rate_constant_per_s": {"rev-vdW-DF2": [6.9, 8.0, 8.8], "r²SCAN+rVV10": [6.2, 7.4, 8.3], "optB88-vdW": [7.1, 8.2, 8.9], "RPBE": [7.3, 8.3, 9.1], "range": [1.1, 0.9, 0.8], "range_without_RPBE": [0.9, 0.8, 0.6]}}, "backward": {"rev-vdW-DF2_zero_point_change_to_the_top_eV": -0.02, "rev-vdW-DF2_prefactor_over_the_top_at_300_°C_per_s": "8.6e+11", "log10_rate_constant_per_s": {"rev-vdW-DF2": [-1.0, 1.3, 2.9], "r²SCAN+rVV10": [-0.1, 2.0, 3.5], "optB88-vdW": [-1.7, 0.7, 2.4], "RPBE": [-5.2, -2.2, -0.1], "range": [5.1, 4.2, 3.6], "range_without_RPBE": [1.6, 1.3, 1.1]}}, "from_the_gas": {"about": "Of an ideal gas that is trapped at every collision, and then either leaves or takes this step, on 15 sites a nm².", "collisions_per_site_and_s_at_10_Pa": [12000.0, 11000.0, 10000.0], "log10_chance_per_collision": {"rev-vdW-DF2": [-2.3, -2.5, -2.6], "r²SCAN+rVV10": [-0.1, -0.3, -0.6], "optB88-vdW": [-2.9, -3.0, -3.0], "RPBE": [-13.2, -11.5, -10.2], "range": [13.1, 11.2, 9.6], "range_without_RPBE": [2.8, 2.7, 2.4]}}}, "in_rev-vdW-DF2": {"apart": {"CO2*": "O to 1 Rh; C to 3 Rh; O to 2 Rh", "CO*": "C to 2 Rh", "O*": "O to 2 Rh"}, "along_the_path": {"before": {"eV_against_the_top_on_the_structures_mesh": -0.6, "parting_C2–O3_Å": 1.35, "bonded": "O to 1 Rh; C to 3 Rh; O to 2 Rh"}, "top": {"eV_against_the_top_on_the_structures_mesh": 0.0, "parting_C2–O3_Å": 1.89, "bonded": "O to 1 Rh; C to 3 Rh; O to 2 Rh"}, "after": {"eV_against_the_top_on_the_structures_mesh": -0.75, "parting_C2–O3_Å": 3.09, "bonded": "C to 3 Rh; O to 2 Rh"}}, "at_the_top": {"bonds_to_the_slab_Å": {"O1–Rh(s)": [2.31], "C2–Rh(s)": [2.08, 2.08, 2.31], "O3–Rh(s)": [1.94, 1.94]}, "own_bonds_Å": {"O1–C2": 1.22}, "bader_charge_e": -0.98, "bader_charges_e": {"O1": -1.06, "C2": 0.81, "O3": -0.72}, "work_function_eV": {"clean": 5.15, "with_it": 5.46}, "d_band_centre_of_the_bonded_atoms_when_clean_eV": -1.76, "largest_move_of_a_slab_atom_Å": 0.13, "wavenumbers_cm-1": "419i 169 227 279 366 367 420 549 1521", "structure_Å": "O1 0.00 0.00 1.24; C2 -0.50 -0.61 0.31; O3 -1.58 -1.93 1.12; Rh(s) 0.82 1.01 -0.67; Rh(s) -1.68 0.07 -1.26; Rh(s) 0.41 -1.64 -1.26; Rh(s) -3.19 -1.63 0.08; Rh(s) -0.96 -3.45 0.08"}}, "notes": ["In RPBE the reactant lies above the free molecule at this structure, so that method's rates here mean little.", "No barrier was sought between the gas and its adsorbed state."], "run_times": ["a search for a fragment's poses with the learned potential PET-MAD (75 atoms): 389 s on 16 vCPUs (AMD EPYC).", "a search for a step's saddles with the learned potential PET-MAD (75 atoms): 442 s on 16 vCPUs (AMD EPYC).", "rev-vdW-DF2 search for a saddle and its ends in our DFT code, with the learned potential PET-MAD choosing the steps (75 atoms): 710 s on 16 vCPUs (AMD EPYC).", "rev-vdW-DF2 relaxation of a slab in our DFT code (72 atoms): 34 s on 16 vCPUs (AMD EPYC).", "rev-vdW-DF2 single point on a slab in our DFT code, with a search for lower electronic states, 3 runs (72 to 75 atoms): 25 to 396 s each on 16 vCPUs (AMD EPYC).", "r²SCAN+rVV10 single point on a slab in our DFT code, with a search for lower electronic states, 2 runs (72 to 75 atoms): 122 to 283 s each on 16 vCPUs (AMD EPYC, Intel Xeon).", "optB88-vdW single point on a slab in our DFT code, with a search for lower electronic states, 2 runs (72 to 75 atoms): 38 to 53 s each on 16 vCPUs (AMD EPYC).", "RPBE single point on a slab in our DFT code, with a search for lower electronic states, 2 runs (72 to 75 atoms): 29 to 110 s each on 16 vCPUs (AMD EPYC).", "searches for saddles and their ends with a learned potential, and not DFT (75 atoms): 16 s on one shared H100.", "rev-vdW-DF2 force constants of an adsorbate by finite differences in our DFT code (75 atoms): 1,017 s on 16 vCPUs (Intel Xeon)."]}